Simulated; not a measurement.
{"material": "amorphous Si₈₁Zr₁₉ oxide", "family": "silicate glasses and oxynitrides", "design": {"base": "Si", "second": "Zr", "second_percent": 19, "third": null, "third_percent": 0, "fourth": null, "fourth_percent": 0, "nitrogen": 0}, "nominal_atomic_percent": {"O": 66.67, "Si": 27.0, "Zr": 6.33}, "method": "One cell of this glass, which learned potentials quenched from the melt and DFT then relaxed. One cell's values scatter about the glass's. Springs kept the hot anions from pairing. So fast a quench leaves more disorder than a real glass has, and the composition may really crystallise or unmix. VASP then calculated the cells in r²SCAN+rVV10 at one k-point, without spin. A learned potential proposes how the ions follow a strain or a field, and directions in which it slides are pinned. That can leave one cell's modulus a fifth too high. The moduli are Voigt's averages, an upper bound. Neighbours are counted within 1.32 times the cation's usual distance to its three nearest anions, and their means are over the cations. The mean bond length averages each kind of bond's median. The formation energy is from the elements' crystals and molecules, with no correction. The electrons' responses are plain r²SCAN's. The spectrum is of independent electrons on a finer mesh, with the empty bands raised by HSE06's shift. Tauc's line is fitted where α is 30,000 to 200,000 per cm, and no gap is given where it ends well below the cells' lowest transitions. The index is at 633 nm, from ε∞ in a finite field, with that spectrum's dispersion.", "check_against_measurements": {"summary": "Against measurements on dense films and bulk glasses of oxides and oxynitrides, this method's mean error, and its root-mean-square error in a change, were: density 1% low and 5% (45 cases); Young's modulus 18% low and 21% (29 cases); index 1% high and 3% (34 cases); dielectric constant κ 3% low and 37% (76 cases); Tauc gap 13% low and 23% (31 cases, and 1 with no value). Over amorphous materials of all sorts, they were 1% high and 2% for 50 bond lengths, and 1% high and 13% for 53 coordination numbers. No formation energy or thermal conductivity was compared.", "properties": {"density": {"bar": "met", "least_change_taken_as_resolved": "12%"}, "Young's modulus": {"bar": "missed, with an error in a change of 21% (23% among films), against a bar of 11% and 64% for predicting no change", "least_change_taken_as_resolved": "26%"}, "refractive index": {"bar": "missed, with an error in a change of 4.1% among films, against a bar of 3.5% and 19% for predicting no change", "least_change_taken_as_resolved": "7%"}, "dielectric constant κ": {"bar": "missed, with an error in a change of 37% (45% among films), against a bar of 15% and 90% for predicting no change", "least_change_taken_as_resolved": "57%"}, "Tauc gap": {"bar": "missed, with an error in a change of 23%, against a bar of 9% and 39% for predicting no change", "least_change_taken_as_resolved": "26%"}, "mean bond length": {"bar": "missed, with an error in a change of 2.7% among films, against a bar of 2% and 22% for predicting no change", "least_change_taken_as_resolved": "4%"}, "mean coordination number": {"bar": "missed, with an error in a change of 13% (15% among films), against a bar of 10% and 69% for predicting no change", "least_change_taken_as_resolved": "17%"}}}, "atoms_in_the_cell": {"O": 66, "Si": 27, "Zr": 6}, "density_g_per_cm3": 2.735, "youngs_modulus_gpa": 63.828, "mean_coordination": 4.152, "mean_bond_length_angstrom": 1.702, "formation_energy_ev_per_atom": -3.038, "static_dielectric_constant": 5.382, "refractive_index": 1.583, "tauc_gap_ev": 6.183, "bulk_modulus_gpa": 43.064, "shear_modulus_gpa": 25.471, "electronic_dielectric_constant": 2.468, "hse06_gap_between_levels_at_gamma_ev": 5.156, "failures": [], "structure_from_the_learned_potential": {"cubic_cell_side_angstrom": 11.292, "positions_angstrom": {"O": [[4.899, 4.596, 11.135], [4.977, 4.417, 2.528], [9.611, 0.582, 10.272], [0.089, 8.758, 10.706], [5.64, 6.713, 4.111], [2.657, 10.949, 4.965], [8.062, 0.969, 1.107], [4.991, 1.756, 3.724], [4.805, 11.03, 1.983], [11.123, 2.581, 8.318], [6.37, 9.22, 4.262], [1.297, 10.12, 2.885], [5.049, 2.22, 9.228], [5.227, 9.642, 11.052], [6.232, 4.488, 5.381], [8.745, 7.272, 7.979], [3.764, 8.612, 4.221], [2.618, 2.14, 7.912], [8.72, 9.407, 5.572], [0.565, 11.048, 9.043], [1.706, 3.772, 9.664], [0.472, 1.044, 4.088], [7.72, 6.518, 5.767], [1.736, 6.642, 10.439], [4.624, 9.527, 6.411], [11.12, 7.623, 1.824], [7.158, 9.917, 1.542], [2.686, 1.103, 2.751], [7.521, 2.437, 10.28], [9.761, 5.465, 2.778], [7.47, 8.557, 10.363], [0.027, 8.92, 5.191], [0.107, 7.599, 8.478], [1.296, 4.159, 7.007], [9.258, 4.697, 7.177], [10.1, 6.988, 5.935], [5.288, 6.752, 6.667], [9.512, 7.066, 10.312], [6.302, 4.46, 8.957], [7.02, 6.059, 10.871], [6.811, 10.971, 6.142], [4.865, 6.685, 9.423], [9.628, 0.559, 7.646], [7.405, 2.433, 7.699], [3.208, 0.207, 9.515], [9.844, 2.656, 2.73], [8.456, 7.271, 1.334], [9.771, 10.381, 1.766], [9.258, 7.913, 3.605], [9.64, 9.565, 8.874], [2.67, 6.299, 7.363], [3.409, 4.33, 5.431], [4.695, 0.599, 7.368], [0.401, 3.754, 3.667], [9.959, 2.409, 5.375], [2.754, 4.309, 1.211], [4.453, 2.258, 1.156], [8.031, 11.164, 3.665], [5.873, 9.643, 8.467], [1.412, 6.101, 5.232], [5.144, 8.382, 2.072], [11.122, 4.291, 0.949], [2.405, 8.777, 6.54], [7.124, 11.203, 10.094], [2.31, 9.017, 9.347], [1.637, 10.632, 0.181]], "Si": [[3.864, 1.342, 8.557], [10.836, 2.369, 4.046], [10.213, 11.119, 8.927], [10.596, 4.11, 2.457], [3.29, 9.558, 5.434], [8.122, 1.013, 10.776], [6.465, 9.755, 10.008], [6.214, 6.093, 5.505], [4.308, 3.889, 1.157], [5.247, 8.213, 3.674], [1.33, 3.103, 8.242], [9.718, 7.029, 2.328], [4.256, 1.196, 2.379], [9.788, 7.975, 8.992], [5.746, 5.476, 10.083], [1.892, 10.621, 9.902], [8.302, 10.959, 2.055], [9.814, 8.379, 5.013], [1.748, 0.142, 3.659], [2.274, 5.129, 6.198], [7.499, 10.211, 4.872], [6.564, 2.847, 8.992], [8.909, 6.176, 6.796], [5.563, 9.769, 1.344], [5.606, 10.608, 7.134], [1.127, 7.966, 9.827], [8.088, 7.227, 11.072]], "Zr": [[1.412, 4.838, 11.229], [9.41, 2.55, 7.238], [0.842, 7.538, 6.398], [0.218, 9.576, 1.315], [4.099, 7.621, 7.875], [4.857, 3.641, 4.302]]}}, "structure_relaxed_by_dft": {"cubic_cell_side_angstrom": 11.276, "positions_angstrom": {"O": [[4.882, 4.598, 11.137], [4.964, 4.378, 2.556], [9.611, 0.605, 10.256], [0.077, 8.732, 10.679], [5.635, 6.69, 4.096], [2.654, 10.943, 4.964], [8.057, 0.974, 1.107], [5.009, 1.7, 3.702], [4.764, 10.986, 1.955], [11.096, 2.588, 8.332], [6.353, 9.205, 4.246], [1.287, 10.103, 2.897], [5.04, 2.217, 9.241], [5.228, 9.617, 11.007], [6.244, 4.468, 5.392], [8.748, 7.287, 7.955], [3.757, 8.593, 4.218], [2.608, 2.147, 7.919], [8.692, 9.392, 5.574], [0.573, 11.039, 9.025], [1.701, 3.79, 9.665], [0.466, 1.05, 4.098], [7.71, 6.518, 5.753], [1.755, 6.633, 10.424], [4.614, 9.53, 6.407], [11.129, 7.572, 1.803], [7.138, 9.902, 1.523], [2.672, 1.107, 2.743], [7.519, 2.461, 10.277], [9.725, 5.463, 2.799], [7.485, 8.551, 10.331], [0.036, 8.93, 5.21], [0.119, 7.582, 8.463], [1.286, 4.16, 7.0], [9.244, 4.7, 7.182], [10.092, 6.976, 5.908], [5.281, 6.746, 6.651], [9.503, 7.027, 10.284], [6.273, 4.465, 8.945], [7.006, 6.055, 10.859], [6.789, 10.99, 6.1], [4.848, 6.694, 9.42], [9.61, 0.56, 7.626], [7.375, 2.42, 7.696], [3.209, 0.204, 9.508], [9.81, 2.647, 2.736], [8.455, 7.278, 1.326], [9.758, 10.345, 1.742], [9.277, 7.94, 3.586], [9.636, 9.563, 8.873], [2.674, 6.283, 7.352], [3.427, 4.303, 5.441], [4.684, 0.613, 7.36], [0.384, 3.757, 3.671], [9.931, 2.416, 5.378], [2.735, 4.284, 1.233], [4.442, 2.242, 1.137], [8.031, 11.143, 3.649], [5.898, 9.649, 8.435], [1.434, 6.086, 5.201], [5.131, 8.351, 2.054], [11.073, 4.29, 0.952], [2.407, 8.752, 6.532], [7.126, 11.204, 10.077], [2.311, 9.005, 9.326], [1.638, 10.598, 0.187]], "Si": [[3.857, 1.347, 8.558], [10.81, 2.369, 4.05], [10.206, 11.114, 8.913], [10.555, 4.107, 2.466], [3.282, 9.547, 5.426], [8.121, 1.031, 10.762], [6.478, 9.75, 9.978], [6.206, 6.076, 5.493], [4.296, 3.873, 1.17], [5.236, 8.189, 3.659], [1.32, 3.113, 8.244], [9.71, 7.019, 2.324], [4.243, 1.176, 2.359], [9.786, 7.972, 8.988], [5.722, 5.479, 10.078], [1.895, 10.601, 9.887], [8.289, 10.934, 2.039], [9.807, 8.387, 5.01], [1.739, 0.149, 3.662], [2.284, 5.114, 6.188], [7.482, 10.196, 4.854], [6.546, 2.854, 8.995], [8.9, 6.179, 6.782], [5.543, 9.737, 1.321], [5.605, 10.614, 7.112], [1.132, 7.948, 9.808], [8.082, 7.214, 11.051]], "Zr": [[1.397, 4.842, 11.242], [9.386, 2.555, 7.242], [0.843, 7.512, 6.377], [0.232, 9.54, 1.318], [4.095, 7.627, 7.859], [4.884, 3.578, 4.322]]}}, "run_times": ["melt and quench on the learned potential PET-MAD-S 1.6, 6 runs (99 to 102 atoms): 9,309 to 10,165 s each on 4 vCPUs (AMD EPYC).", "r²SCAN+rVV10 relaxation in VASP, 6 runs (99 to 102 atoms): 240 to 443 s each on 16 vCPUs (AMD EPYC, Intel Xeon).", "r²SCAN response to a field in VASP, 4 runs (99 to 102 atoms): 1,041 to 1,680 s each on 16 vCPUs (AMD EPYC, Intel Xeon).", "r²SCAN response to a field in VASP (again, by damped steps, as the Born charges had missed their sum rule), 4 runs (99 to 102 atoms): 1,041 to 1,301 s each on 16 vCPUs (Intel Xeon).", "r²SCAN+rVV10 force constants in VASP, 4 runs (99 to 102 atoms): 259 to 589 s each on 16 vCPUs (AMD EPYC, Intel Xeon).", "r²SCAN+rVV10 elastic constants in VASP, 6 runs (99 to 102 atoms): 603 to 950 s each on 16 vCPUs (Intel Xeon).", "HSE06 levels in VASP, 4 runs (99 to 102 atoms): 132 to 212 s each on 16 vCPUs (AMD EPYC, Intel Xeon).", "r²SCAN optical spectrum in VASP, 4 runs (99 to 102 atoms): 430 to 638 s each on 16 vCPUs (Intel Xeon)."]}